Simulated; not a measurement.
{"material": "amorphous SiO₂/largely crystalline HfO₂ with an oxide layer of 75% Mg and 25% Sr", "family": "dipole layers between amorphous silica and largely crystalline hafnia", "design": {"dopant": "Sr", "codopant": "Mg", "share": 75}, "added_cations_1e14_per_cm2": {"Mg": 5.44, "Sr": 1.81}, "method": "Learned potentials made this structure. NEP89 quenched the two films, and PET-MAD relaxed them, and then, with every mass set to 25 u, melted the middle of the stack at 5000 K, held it at 3200 K for 4.5 ps, cooled it to 1400 K in 9 ps and then to 100 K, and relaxed it. r²SCAN at 500 eV (PAW, Γ point, dipole correction) then relaxed it for up to 12 steps, towards 0.12 eV/Å. Atoms tagged 0 stayed where the potentials put them, and those tagged 2 moved as one body. The undoped stacks' and crystalline oxides' values were calculated beforehand in the DFT code, with the same PAW files. A threshold shift is the vacuum step of a blank, which is the same stack with a layer of HfO₂, less this stack's.", "check_against_measurements": "This method missed its check: for six elements, differences between mean shifts were 0.32 V off, where 0.25 was allowed and predicting no change gives 0.44. That supports a large change's direction, and not its size. The other quantities are unchecked. Measured with Sr alone, in other stacks: the most negative of five caps of unknown dose (Kirsch et al., Applied Physics Letters, 2008), whose shifts were 0.25 to 0.6 V in size (Sivasubramani et al., VLSI Symposium 2007).", "limits": "There is no silicon channel, gate metal or fixed charge, and the layer was put at the interface by hand. The potentials have no explicit long-range electrostatics. PET-MAD's energies favour large dipoles more than r²SCAN's do, so it probably exaggerates differences between layers. The slab's free faces can set its gap. The melt's height is fixed by an assumed volume for each oxide, which the added thickness mostly repeats.", "note": "This is one small glass. Its step scatters from glass to glass by 0.6 to 1.2 V, depending on the layer, so only the mean of many is a prediction. A state's shares are as the DFT code divides it among the atoms, and another division would give other shares.", "zero_of_the_shifts": "The blank only adds HfO₂ to HfO₂, which should shift nothing, yet its vacuum step lies 0.26 ± 0.05 V from that of the stack with no layer, for an unknown cause. So the zero of these shifts is unsure by about that much, and those from the blank were mostly more negative than the measured ones.", "threshold_shift_of_all_cells_V": {"mean": -0.595, "standard_error": 0.08, "cells": 128, "mean_from_the_stack_with_no_layer": -0.33}, "r2SCAN": {"vacuum_step_hafnia_less_silica_eV": -1.178, "slab_gap_eV": 3.951, "highest_filled_state_shares": {"O": 0.93, "Si": 0.04, "Hf": 0.01, "Mg": 0.02, "Sr": 0.0}, "lowest_empty_state_shares": {"O": 0.39, "Si": 0.0, "Hf": 0.61, "Mg": 0.0, "Sr": 0.0}, "threshold_shift_V": 0.033, "largest_force_left_eV_per_angstrom": 0.117, "dopants": {"Mg": {"effective_coordination_number": 4.02, "oxygen_bond_angstrom": 1.986, "share_of_its_oxygens_on_Si": 0.41, "share_of_its_oxygens_on_Hf": 0.82}, "Sr": {"effective_coordination_number": 5.02, "oxygen_bond_angstrom": 2.566, "share_of_its_oxygens_on_Si": 0.82, "share_of_its_oxygens_on_Hf": 0.73}}, "Si_O_Si_bridges": 39, "oxygens_on_one_Si": 18, "O_O_bonds": 0}, "structure_from_the_learned_potentials": {"cell_angstrom": [10.5, 10.5, 28.0], "elements": "O O O O O O O O O Si O O Si Si O Si Si Si O O O O O O O Si O O O O O Si O O O O O O O O O O Si Si Si O Si O O O Si O O O Si Si O O Si Si Si O Si O Si Si O O Si O Si Si O Hf O O Hf Hf Hf O O Hf Hf O O O O Hf O O O O Hf Hf Hf Hf Hf O O O O Hf Hf O O O Hf O Hf O O O Hf Hf O O Hf O O Hf O Hf O O O Hf Hf O O O O O O Hf O O O O O O O O O O O O O Mg Mg Mg Mg Mg O Sr O O O O Mg Sr", "tags": "0110111011010100010100100010011100100001110011011111110100010000010011112111221212211112112211111122211222221222112122222212122111112212221211111111111111111111", "positions_angstrom": [[2.528, 2.356, 7.63], [2.676, 8.121, 10.879], [9.266, 0.247, 10.341], [9.384, 2.866, 5.357], [1.484, 2.311, 9.973], [0.224, 4.326, 11.953], [2.993, 7.19, 15.588], [5.701, 1.542, 8.015], [3.968, 1.74, 9.881], [1.586, 7.546, 9.848], [9.777, 0.232, 5.626], [1.378, 6.062, 10.453], [1.121, 2.605, 8.404], [0.504, 2.003, 15.916], [4.651, 5.591, 5.087], [5.046, 5.304, 8.241], [5.757, 1.38, 6.402], [10.328, 9.884, 9.446], [10.267, 6.33, 7.442], [10.16, 3.406, 15.84], [6.161, 8.542, 7.744], [0.676, 4.146, 8.247], [4.952, 6.224, 14.253], [8.3, 8.687, 6.075], [2.06, 7.514, 8.228], [2.782, 2.344, 6.011], [2.956, 0.133, 11.406], [6.246, 7.569, 5.302], [6.214, 5.723, 7.209], [4.855, 8.865, 12.299], [0.19, 8.394, 9.993], [1.567, 5.296, 11.897], [2.756, 3.814, 5.323], [6.211, 10.37, 5.928], [6.703, 1.77, 10.291], [10.495, 1.789, 7.562], [9.468, 9.701, 8.081], [2.093, 6.323, 5.918], [4.251, 1.66, 5.789], [7.27, 8.558, 18.704], [1.405, 10.494, 9.298], [6.975, 8.146, 10.172], [6.706, 8.83, 6.248], [8.045, 3.649, 5.943], [3.831, 9.217, 11.13], [7.414, 3.342, 14.622], [3.29, 5.213, 5.906], [1.001, 1.593, 14.485], [9.079, 2.756, 10.616], [4.914, 6.616, 9.183], [2.485, 1.008, 10.102], [5.308, 3.96, 9.302], [7.89, 1.096, 12.425], [2.871, 4.364, 11.891], [1.117, 7.121, 6.956], [8.236, 1.403, 10.884], [1.428, 1.684, 5.362], [7.371, 4.934, 5.115], [9.78, 4.975, 8.208], [9.299, 4.276, 11.137], [6.162, 5.963, 5.604], [6.855, 2.518, 5.967], [9.676, 9.382, 6.51], [8.59, 4.231, 7.383], [10.389, 1.69, 5.93], [5.728, 8.129, 9.226], [3.717, 4.89, 7.436], [0.492, 8.458, 6.265], [6.469, 9.089, 17.395], [9.262, 5.164, 9.758], [5.427, 2.247, 9.399], [3.991, 5.908, 15.455], [3.458, 9.106, 22.913], [6.596, 5.22, 13.485], [3.336, 2.594, 18.873], [6.72, 5.634, 19.002], [1.709, 2.705, 22.483], [1.709, 7.954, 22.48], [1.07, 6.516, 15.144], [6.961, 6.665, 22.849], [5.508, 10.451, 17.384], [3.458, 5.29, 21.382], [5.209, 7.953, 22.481], [1.976, 10.278, 17.307], [8.775, 6.011, 17.284], [5.931, 5.929, 11.807], [10.416, 8.136, 18.413], [10.462, 0.041, 21.382], [3.183, 7.83, 18.85], [1.531, 6.232, 13.229], [10.457, 3.856, 22.906], [5.208, 9.421, 21.093], [1.753, 1.251, 18.665], [5.174, 1.484, 18.744], [4.788, 6.755, 18.78], [6.487, 2.007, 13.523], [8.826, 7.2, 18.898], [8.282, 3.353, 17.88], [10.46, 6.666, 22.849], [3.46, 1.416, 22.855], [1.71, 4.17, 21.091], [9.008, 1.574, 18.735], [8.451, 7.175, 15.295], [8.711, 9.424, 21.089], [1.711, 1.443, 20.901], [8.712, 6.695, 20.895], [8.709, 2.703, 22.476], [10.46, 9.108, 22.907], [10.178, 4.417, 17.678], [6.956, 3.854, 22.902], [5.206, 1.442, 20.895], [6.96, 1.414, 22.846], [3.239, 4.041, 17.509], [6.838, 4.595, 17.254], [5.209, 6.692, 20.897], [1.808, 2.499, 16.896], [5.207, 2.704, 22.476], [8.708, 4.173, 21.088], [8.714, 1.445, 20.893], [10.458, 5.289, 21.381], [1.712, 6.692, 20.898], [6.959, 0.038, 21.38], [10.459, 0.262, 19.292], [3.459, 3.857, 22.908], [7.06, 5.683, 15.585], [6.958, 5.29, 21.381], [3.459, 0.039, 21.386], [10.332, 5.628, 19.32], [5.445, 3.486, 12.74], [4.708, 5.584, 16.968], [3.469, 5.257, 19.183], [3.584, 0.207, 19.285], [1.712, 9.418, 21.089], [8.71, 7.956, 22.477], [7.093, 0.927, 19.161], [3.459, 6.665, 22.853], [10.459, 1.415, 22.853], [5.206, 4.171, 21.086], [5.186, 8.083, 17.219], [6.96, 9.106, 22.906], [0.127, 2.849, 18.872], [7.499, 7.288, 13.581], [5.364, 3.15, 17.504], [1.397, 5.446, 17.12], [10.037, 0.98, 16.841], [8.305, 4.54, 12.392], [3.226, 4.456, 15.373], [6.53, 7.746, 11.926], [9.309, 3.928, 14.135], [3.586, 9.37, 17.815], [4.661, 4.659, 11.268], [0.226, 9.507, 17.015], [4.604, 9.254, 9.692], [3.078, 2.511, 13.678], [9.763, 5.73, 14.719], [5.079, 0.942, 14.26], [10.41, 8.079, 15.57], [7.422, 8.884, 16.098], [1.478, 6.879, 18.9], [4.997, 8.981, 14.629]]}, "structure_after_r2SCAN": {"cell_angstrom": [10.5, 10.5, 28.0], "elements": "O O O O O O O O O Si O O Si Si O Si Si Si O O O O O O O Si O O O O O Si O O O O O O O O O O Si Si Si O Si O O O Si O O O Si Si O O Si Si Si O Si O Si Si O O Si O Si Si O Hf O O Hf Hf Hf O O Hf Hf O O O O Hf O O O O Hf Hf Hf Hf Hf O O O O Hf Hf O O O Hf O Hf O O O Hf Hf O O Hf O O Hf O Hf O O O Hf Hf O O O O O O Hf O O O O O O O O O O O O O Mg Mg Mg Mg Mg O Sr O O O O Mg Sr", "tags": "0110111011010100010100100010011100100001110011011111110100010000010011112111221212211112112211111122211222221222112122222212122111112212221211111111111111111111", "positions_angstrom": [[2.528, 2.356, 7.63], [2.662, 8.113, 10.878], [9.262, 0.247, 10.351], [9.384, 2.866, 5.357], [1.474, 2.306, 9.972], [0.185, 4.33, 11.926], [2.943, 7.237, 15.5], [5.701, 1.542, 8.015], [3.957, 1.739, 9.87], [1.575, 7.55, 9.836], [9.777, 0.232, 5.626], [1.349, 6.06, 10.41], [1.121, 2.605, 8.404], [0.488, 2.004, 15.802], [4.651, 5.591, 5.087], [5.046, 5.304, 8.241], [5.757, 1.38, 6.402], [10.32, 9.891, 9.446], [10.267, 6.33, 7.442], [10.155, 3.409, 15.702], [6.161, 8.542, 7.744], [0.676, 4.146, 8.247], [4.892, 6.288, 14.142], [8.3, 8.687, 6.075], [2.06, 7.514, 8.228], [2.782, 2.344, 6.011], [2.927, 0.136, 11.386], [6.246, 7.569, 5.302], [6.214, 5.723, 7.209], [4.836, 8.905, 12.263], [0.187, 8.403, 9.993], [1.53, 5.294, 11.848], [2.756, 3.814, 5.323], [6.211, 10.37, 5.928], [6.684, 1.76, 10.307], [10.495, 1.789, 7.562], [9.468, 9.701, 8.081], [2.093, 6.323, 5.918], [4.251, 1.66, 5.789], [7.225, 8.578, 18.579], [1.4, 10.495, 9.273], [6.952, 8.195, 10.154], [6.706, 8.83, 6.248], [8.045, 3.649, 5.943], [3.803, 9.228, 11.097], [7.328, 3.409, 14.65], [3.29, 5.213, 5.906], [1.028, 1.532, 14.407], [9.065, 2.765, 10.54], [4.9, 6.624, 9.168], [2.473, 1.006, 10.078], [5.308, 3.956, 9.288], [7.921, 1.186, 12.437], [2.834, 4.366, 11.831], [1.117, 7.121, 6.956], [8.237, 1.417, 10.877], [1.428, 1.684, 5.362], [7.371, 4.934, 5.115], [9.78, 4.975, 8.208], [9.268, 4.272, 11.1], [6.162, 5.963, 5.604], [6.855, 2.518, 5.967], [9.676, 9.382, 6.51], [8.59, 4.231, 7.383], [10.389, 1.69, 5.93], [5.705, 8.137, 9.215], [3.717, 4.89, 7.436], [0.492, 8.458, 6.265], [6.422, 9.124, 17.276], [9.237, 5.185, 9.742], [5.421, 2.244, 9.398], [3.936, 5.951, 15.344], [3.407, 9.135, 22.79], [6.555, 5.28, 13.413], [3.293, 2.616, 18.769], [6.676, 5.648, 18.874], [1.658, 2.735, 22.36], [1.659, 7.984, 22.357], [1.016, 6.555, 15.07], [6.91, 6.694, 22.726], [5.465, 10.487, 17.253], [3.407, 5.32, 21.259], [5.158, 7.983, 22.358], [1.933, 10.313, 17.188], [8.727, 6.03, 17.167], [5.896, 5.975, 11.736], [10.354, 8.163, 18.303], [10.412, 0.07, 21.259], [3.145, 7.847, 18.765], [1.504, 6.244, 13.162], [10.406, 3.885, 22.783], [5.157, 9.45, 20.97], [1.698, 1.286, 18.554], [5.123, 1.505, 18.624], [4.749, 6.772, 18.66], [6.463, 2.072, 13.498], [8.776, 7.209, 18.783], [8.242, 3.376, 17.731], [10.409, 6.696, 22.726], [3.41, 1.445, 22.732], [1.659, 4.199, 20.968], [8.952, 1.607, 18.61], [8.42, 7.226, 15.198], [8.66, 9.454, 20.966], [1.66, 1.472, 20.778], [8.662, 6.725, 20.772], [8.658, 2.733, 22.353], [10.409, 9.137, 22.784], [10.129, 4.44, 17.546], [6.905, 3.884, 22.779], [5.155, 1.471, 20.772], [6.909, 1.444, 22.723], [3.231, 4.048, 17.401], [6.8, 4.619, 17.107], [5.158, 6.722, 20.774], [1.765, 2.531, 16.798], [5.156, 2.734, 22.353], [8.658, 4.202, 20.965], [8.664, 1.474, 20.77], [10.408, 5.319, 21.258], [1.661, 6.721, 20.774], [6.908, 0.067, 21.257], [10.407, 0.296, 19.168], [3.408, 3.886, 22.786], [6.99, 5.784, 15.491], [6.907, 5.319, 21.258], [3.408, 0.068, 21.263], [10.283, 5.644, 19.193], [5.419, 3.525, 12.687], [4.666, 5.621, 16.844], [3.425, 5.276, 19.052], [3.539, 0.23, 19.164], [1.661, 9.448, 20.966], [8.66, 7.986, 22.354], [7.042, 0.947, 19.044], [3.408, 6.694, 22.73], [10.409, 1.444, 22.73], [5.156, 4.2, 20.963], [5.136, 8.118, 17.114], [6.909, 9.135, 22.783], [0.071, 2.879, 18.752], [7.521, 7.283, 13.47], [5.305, 3.184, 17.396], [1.327, 5.496, 16.981], [9.993, 1.011, 16.724], [8.249, 4.505, 12.34], [3.184, 4.492, 15.261], [6.499, 7.795, 11.896], [9.247, 3.957, 14.066], [3.52, 9.386, 17.728], [4.619, 4.699, 11.23], [0.177, 9.545, 16.906], [4.562, 9.257, 9.655], [3.046, 2.52, 13.578], [9.721, 5.754, 14.65], [5.029, 1.003, 14.177], [10.37, 8.129, 15.472], [7.369, 8.922, 15.976], [1.428, 6.91, 18.78], [4.842, 9.054, 14.587]]}, "run_times": ["melt and quench of 2 cells with the learned potential PET-MAD, 64 runs (160 atoms): 2,382 to 5,599 s each on 4 vCPUs (AMD EPYC, Intel Xeon).", "r²SCAN relaxation, 128 runs (160 atoms): 110 to 929 s each on 16 vCPUs (AMD EPYC, Intel Xeon).", "HSE06 single point, 4 runs (160 atoms): 426 to 671 s each on 16 vCPUs (AMD EPYC)."]}